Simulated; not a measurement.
{"formula": "Ac2MgN2Br2", "space_group": "I4/mmm", "property": "relaxed structure and formation energy", "method": {"name": "r²SCAN+rVV10", "program": "dft", "known_error": "On compounds with a large volume per atom in our tests, it missed measured formation enthalpies by 0.06 eV per atom and volumes by 1.7% on average."}, "notes": ["A learned potential took the relaxation's first steps, and DFT finished it. No distortion of lower symmetry was looked for, except any that an order of spins or orbitals brings, so the crystal may be unstable against one.", "The values with spin–orbit coupling rest on a further run, with no atom moved. All the others leave it out.", "The hull is built from a list of measured and predicted phases of these elements, in the same method. Most of those were relaxed by a learned potential and then loosely by DFT, which in a few left the potential's cell as it was.", "Our list of phases has no other structure of this formula, so none was compared.", "Actinium has no stable isotope, so this crystal is radioactive."], "caution": "Some of these results are doubtful; see the notes after them.", "structure": {"cell": {"a": 4.26, "c": 16.565}, "sites": [["Mg", "2a", 0, 0, 0], ["Ac", "4e", 0, 0, 0.4035], ["N", "4c", 0, 0.5, 0], ["Br", "4e", 0, 0, 0.1857]], "relaxed_in": "r²SCAN+rVV10", "before_relaxation": {"source": "a calculated one from the Alexandria database", "space_group": "I4/mmm", "cell": {"a": 4.271, "c": 17.388}, "sites": [["Mg", "2a", 0, 0, 0], ["Ac", "4e", 0, 0, 0.4073], ["N", "4c", 0, 0.5, 0], ["Br", "4e", 0, 0, 0.1803]]}}, "values": {"formation_energy_eV_per_atom": -1.757, "energy_above_hull_meV_per_atom": 0, "cohesive_energy_eV_per_atom": 4.91, "band_gap_eV": 0.99, "gap_is_direct": false, "least_direct_gap_eV": 1.55, "density_g_per_cm3": 7.36, "volume_Å3_per_atom": 21.47, "magnetic_order": "none", "formation_energy_with_spin_orbit_eV_per_atom": -1.748, "band_gap_with_spin_orbit_eV": 1.0, "least_direct_gap_with_spin_orbit_eV": 1.52, "dimensions_of_bonding": 3, "is_polar": false, "nearest_neighbours_Å": {"Mg–N": 2.13, "Ac–N": 2.66, "Mg–Br": 3.08}, "neighbours": {"Mg": "4 N at 2.13 Å and 2 Br at 3.08 Å [MgN₄Br₂ octahedron]", "Ac": "4 N at 2.66 Å, 1 Ac at 3.20 Å, 5 Br (4 at 3.35 and 1 at 3.61 Å) and 4 Mg at 3.41 Å", "N": "2 Mg at 2.13 Å (180° apart) and 4 Ac at 2.66 Å", "Br": "1 Mg at 3.08 Å and 5 Ac (4 at 3.35 and 1 at 3.61 Å)"}, "lowest_mixture_of_other_formulas": [{"formula": "Ac2NBr3", "space_group": "Ibam", "share_of_atoms": 0.571, "formation_energy_eV_per_atom": -2.221, "structure_is_by_analogy": true}, {"formula": "Mg3N2", "space_group": "Ia-3", "share_of_atoms": 0.238, "formation_energy_eV_per_atom": -0.961, "structure_is_from": "the Materials Project"}, {"formula": "AcN", "space_group": "Fm-3m", "share_of_atoms": 0.191, "formation_energy_eV_per_atom": -1.354, "structure_is_by_analogy": true}], "energy_above_that_mixture_meV_per_atom": -1}, "notes_on_the_results": {"notes": ["Through its 4 N and 2 Br, Mg shares faces with 8 Ac, and corners with 4 Mg (Mg–N–Mg 180°) and 2 Ac. Through its 4 N and 5 Br, Ac shares faces with 4 Mg and 5 Ac, edges with 4 Ac, and corners with 1 Mg and 8 Ac.", "The crystal's strongest bonds, judged by their lengths, formed layers before its relaxation, and now form a three-dimensional network. A bond that joins them, Ac–Br, has shortened from 3.95 to 3.61 Å.", "The formation energy is relative to hcp Mg, fcc Ac, N₂ molecules and solid Br₂.", "No moments survive from a start with parallel spins.", "The band gap is indirect, from the zone-boundary point k = (0.5, 0.5, 0.5) to the zone-boundary point k = (0, 0, 1). The least direct gap lies at the zone-boundary point k = (0, 0, 1). Here k is in the reciprocal axes of the conventional cell.", "At its size, the gap in r²SCAN+rVV10 is typically 20 to 40% too narrow, by our tests, and can be under half the real one."]}, "run_times": {"relaxation_and_ground_state": ["The learned potential PET-MAD, first guess at the structure, which DFT may not use (7 atoms): 11 s on 4 vCPUs (AMD EPYC).", "r²SCAN+rVV10 single point, 3 runs (7 atoms): from 12 s (75 k-points) to 34 s (64 k-points, spin-polarised) on 4 vCPUs (Intel Xeon), summing to 64 s.", "r²SCAN+rVV10 relaxation (7 atoms, 147 k-points, 6 steps): 72 s on 4 vCPUs (Intel Xeon).", "r²SCAN+rVV10 single point with band energies, 2 runs (7 atoms, 64 k-points): 15 s (bands at 6 k-points) and 21 s (bands at 56 k-points) on 4 vCPUs (Intel Xeon).", "r²SCAN+rVV10+SOC single point with band energies (7 atoms, 75 k-points, bands at 11 k-points): 62 s on 4 vCPUs (Intel Xeon).", "Together these used 16 vCPU-minutes."]}}